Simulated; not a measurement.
{"formula": "Al2S3", "space_group": "C2/m", "property": "effective masses", "method": {"name": "r²SCAN without spin–orbit coupling or phonons, as the bare bands' conductivity masses, averaged over each edge's carriers at 300 K", "program": "The DFT code and BoltzTraP2 26.3.1", "known_error": "In our tests against HSE06 with spin–orbit coupling, r²SCAN's mean masses were 8% off for the electrons of 12 semiconductors and 13% off for the holes of nine, which were mostly too light."}, "notes": ["A carrier's mass is the harmonic mean over directions.", "The distance to the next band is the least at one k-point, among the states within 0.1 eV of the edge.", "Coordinates of k are in the reciprocal axes of the conventional cell.", "The remaining notes are on the crystal's structure and ground state.", "The gap in r²SCAN is typically 20 to 30% too narrow, by our tests."], "caution": "Some of these results are doubtful; see the notes after them.", "structure": {"cell": {"a": 6.029, "b": 10.427, "c": 6.093, "beta": 109.97}, "sites": [["Al", "2a", 0, 0, 0], ["Al", "2d", 0, 0.5, 0.5], ["Al", "4g", 0, 0.3442, 0], ["S", "4i", 0.2619, 0, 0.7453], ["S", "8j", 0.2472, 0.3403, 0.7729]], "relaxed_in": "r²SCAN", "starting_structure": "a calculated one from the Alexandria database"}, "values": {"electron_mass_mₑ": 0.62, "electron_masses_by_direction_mₑ": {"at 3° from the normal to the bc plane": 0.35, "at 3° from c": 0.93, "along b": 1.1}, "electron_density_of_states_mass_mₑ": 2.0, "effective_density_of_conduction_states_at_300_K_per_cm3": 7.3e+19, "conduction_bottom_at": "zone-boundary point k = (0.5, 0.5, −0.5)", "distance_to_the_next_conduction_band_eV": 1.51, "hole_mass_mₑ": 0.85, "hole_masses_by_direction_mₑ": {"at 8° from [101]": 0.39, "at 7° from [10−1]": 1.3, "along b": 5.2}, "hole_density_of_states_mass_mₑ": 3.0, "effective_density_of_valence_states_at_300_K_per_cm3": 1.3e+20, "valence_top_at": "near k = (0, 0.44, 0)", "distance_to_the_next_valence_band_eV": 0.04}, "ground_state": {"method": "r²SCAN", "program": "dft", "energy_above_hull_meV_per_atom": 54, "magnetic_order": "none"}, "notes_on_the_results": {"notes": ["HSE06 puts the conduction bottom near k = (0.37, 1, −0.4), so the electrons' masses may differ from these.", "The remaining notes are on the crystal's structure and ground state.", "The crystal lies 54 meV per atom above another structure of this formula, one from the Materials Project in space group I4_1/amd."]}, "run_times": {"this_property": ["r²SCAN single point with band energies, 2 runs (10 atoms, 60 k-points): 11 s (bands at 2 k-points) and 37 s (bands at 86 k-points) on 4 vCPUs (Intel Xeon).", "r²SCAN single point with band energies, 4 runs (10 atoms, 60 k-points): from 10 s (bands at 292 k-points) to 16 s (bands at 320 k-points) on 16 vCPUs (Intel Xeon), summing to 51 s.", "BoltzTraP2, band interpolation and Boltzmann transport (10 atoms, 4 bands, 600 irreducible k-points): 7 s on 4 vCPUs (Intel Xeon).", "Together these used 17 vCPU-minutes."]}}